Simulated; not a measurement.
{"formula": "Nd2CuO4", "space_group": "I4/mmm", "property": "the optical frequencies, with the atoms that move in each", "method": {"name": "lattice dynamics at Γ, starting from the crystal as relaxed in optB86b-vdW", "program": "VASP 6.6.1", "run_in": "optB86b-vdW", "as_run": ["VASP calculated the vibrations at Γ from displacements in optB86b-vdW, for the relaxed crystal, in its magnetic order."], "in_general": "The harmonic frequencies at the zone centre of the primitive cell are calculated in the ground state's own method and magnetic order, for a metal or an insulator. They leave out the longitudinal shift, anharmonicity and the rest of the zone, so they can't show that a crystal is stable. Against 15 or more crystals' measurements, r²SCAN's and HSE06's highest frequency was typically 2 or 3% off, more if soft. Our DFT code gives the force constants, or VASP the forces on displaced atoms, from which our own scripts take them. The scripts impose the crystal's symmetry and the acoustic sum rule, and find the modes.", "caveats": ["The ground state's runs didn't search the filling of the open d or f shell, so a state of lower energy, perhaps with a gap, may have been missed.", "Our PAW files hold the 4f electrons of Nd in the core, as those of a trivalent ion, so its 4f moments and levels are left out unless a method treats that shell by name."]}, "notes": ["VASP calculated the vibrations at Γ from displacements in optB86b-vdW, for the relaxed crystal, in its magnetic order."], "structure": {"cell": {"a": 3.953, "c": 12.223}, "sites": [["Nd", "4e", 0, 0, 0.3509], ["Cu", "2a", 0, 0, 0], ["O", "4c", 0, 0.5, 0], ["O", "4d", 0, 0.5, 0.25]], "relaxed_in": "optB86b-vdW", "starting_structure": "a measured one from the Crystallography Open Database"}, "values": {"lowest_optical_vibration_at_Γ_in_cm⁻¹": 121, "highest_vibration_at_Γ_without_the_longitudinal_shift_in_cm⁻¹": 506}, "notes_on_the_results": {"notes": ["Optical vibrations at Γ in cm⁻¹, each with the element that has the largest share of its kinetic energy: 121 (×2, 53% Cu), 121 (81% Cu), 122 (×2, 99% Nd), 225 (100% Nd), 253 (87% O), 259 (100% O), 268 (×2, 82% O), 346 (100% O), 360 (×2, 90% O), 485 (×2, 88% O), 497 (97% O), 506 (×2, 99% O).", "Each element's frequency in cm⁻¹, if one of its atoms moved in every primitive cell, all in step, with the other atoms held, as a root mean square over sites and directions: Nd 147, Cu 197 and O 383. That leaves out the forces between an atom and its own copies, the nearest 4.0 Å away, so an atom that moved alone could be far faster. The root mean square of all the frequencies at Γ, with the three acoustic ones as zero, is 309 cm⁻¹."]}, "run_times": {"this_calculation": ["VASP, optB86b-vdW forces in one displaced cell for Γ phonons, 9 runs (7 atoms, 972 k-points, spin-polarised): 2.1 to 5.8 min each on 16 vCPUs, summing to 37 min."]}}